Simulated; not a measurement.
{"formula": "Ba2Rh3IrSn4", "space_group": "P-4m2", "property": "optical response and colour of a metal", "method": {"name": "r²SCAN", "program": "dft", "known_error": "In our tests on 21 metals, its reflectance near 633 nm missed the measured one by 4 percentage points in the median, but by 19 to 28 in copper, TiN and AuAl₂, and in an earlier test by 38 in VN."}, "notes": ["The spectrum is that of independent particles, without local fields or spin–orbit coupling. The free electrons' damping isn't calculated, but taken as 0.1 eV. The transitions between bands are smeared by 0.1 eV, and their lifetimes, which would smooth peaks and dips, are left out.", "A reflectance is a flat surface's at normal incidence, and the colour is that of its mirror reflection in daylight. They and ε are means over polarisations. The film is free-standing and has that mean ε, and the sunlight is AM1.5G. The sphere is far smaller than the wavelength, and a value for a range is a mean over photon energy. The dip is the lowest clear local minimum from 390 to 750 nm, and its place is only rough.", "The lowest plasmon is taken as the first energy at which ε₁ rises through zero with an ε₂ under 2, or under 5 if that zero is sharp. The strongest peak of energy loss can lie far higher. Over 8 eV ε₁ often grazes zero, so the plasmon can be many eV wide, and another zero could have counted. Its energy hasn't been tested against measurement."], "structure": {"cell": {"a": 4.604, "c": 10.995}, "sites": [["Ba", "2g", 0, 0.5, 0.2458], ["Rh", "1a", 0, 0, 0], ["Rh", "2g", 0, 0.5, 0.6268], ["Ir", "1b", 0.5, 0.5, 0], ["Sn", "1c", 0.5, 0.5, 0.5], ["Sn", "1d", 0, 0, 0.5], ["Sn", "2g", 0, 0.5, 0.8776]], "relaxed_in": "r²SCAN", "starting_structure": "a calculated one from the Alexandria database"}, "values": {"unscreened_plasma_energy_of_free_electrons_eV": 3.45, "least_unscreened_plasma_energy_over_polarisations_eV": 1.76, "polarisation_of_plasmon_and_onset": "across c", "lowest_plasmon_eV": 11.6, "interband_onset_eV": null, "reflectance_percent": {"450 nm": 46, "550 nm": 56, "633 nm": 51, "650 nm": 51}, "permittivity_at_633_nm": {"ε1": -2.4, "ε2": 14}, "dip_in_reflectance": {"wavelength_nm": 650, "reflectance_percent": 51}, "interband_ε2": {"0.5 eV": 74, "0.75 eV": 46, "1 eV": 42, "1.25 eV": 28, "1.5 eV": 15, "2 eV": 14, "3 eV": 7.2, "5 eV": 6.4}, "plasmonic_quality_−ε1/ε2_at_633_nm": 0.17, "colour_CIELAB": {"L*": 78, "a*": -4, "b*": 8, "C*": 8}, "sunlight_absorbed_by_an_opaque_piece_percent": 40, "daylight_through_a_10_nm_film_percent": 33, "width_of_hyperbolic_range_eV": 0.0, "absorption_of_a_small_sphere_in_water_um2_per_um3": {"400 to 700 nm": 26, "700 to 1350 nm": 6.4}, "mean_interband_ε2_from_800_to_2500_nm": 39}, "ground_state": {"method": "r²SCAN", "program": "dft", "energy_above_hull_meV_per_atom": 23, "magnetic_order": "none"}, "notes_on_the_results": {"notes": ["The free electrons' plasma energy is 3.45 eV (4.0 across c and 1.8 along c). The plasmon is given for light polarised across c, where the crystal conducts best. That polarisation's ε₁ first rises through zero at 3.59 eV, but with an ε₂ of 5.4 that is too damped to count as a plasmon. The lowest zero that is sharp, or has little loss, is the plasmon at 11.60 eV.", "Up to 8 eV, the mean ε₂ of the transitions between bands has a local peak of 6.8 at 4.9 eV. For light polarised across c, the ε₂ of the transitions between bands is already over 1 at 0.3 eV, the lowest energy that is looked at, so no onset is given. A clear window, in which it stays under 1 just above the plasmon, is looked for only where the plasmon lies under 5 eV.", "At 633 nm, depending on the polarisation, it reflects 54% across c and 46% along c, a contrast of 8 points.", "Between 0.5 and 5 eV, a small sphere of it in water absorbs with its most prominent peak at 3.28 eV, where its cross-section for each volume is 50 μm² per μm³ and ε is −1.9 + 5.6i for the polarisation that absorbs most. The sphere's plasmon needs ε₁ near −3.5 and a small ε₂.", "From 0.3 eV, the lowest energy that is looked at, to 0.90 eV, ε₁ is negative for one polarisation and positive for another, and that is the widest of several such stretches. But to count as hyperbolic it has to be larger in size than ε₂ in both, and no such range is 0.05 eV wide. Within that stretch it comes nearest at 0.30 eV, where ε is −111 + 140i across c and 54 + 103i along c."]}, "run_times": {"this_property": ["r²SCAN single point with independent-particle optics (10 atoms, 256 k-points, 128-point k-mesh for the optics, 173 bands, k·p interpolation between the k-points): 2.6 min on 4 vCPUs (AMD EPYC)."]}}